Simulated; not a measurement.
{"film": "Mo", "face": "Mo(110)", "precursor": "Mo(acac)3", "co_reactants": ["N2O"], "abbreviations": {"Hacac": "acetylacetone (enol), C5H8O2", "acac": "acetylacetonate, C5H7O2"}, "about": "A calculated cycle of thermal atomic layer deposition (ALD), in growth on one face of the film itself, so it says nothing of nucleation on another material. Its values are calculated, and use a measurement only where they say so. The precursor and the process may never have been tried, and volatility wasn't calculated. * marks an adsorbed species, (g) a gas and (s) a solid. Formulas show which atoms are joined, and no multiple bonds.", "caveat": "In rev-vdW-DF2's tests of this slab with Cl, CO and an adatom, a finer k-mesh than the energies' moved an energy of adsorption by up to 0.03 eV (1.5%), a wider cell (where the site was the same) by 0.02 eV (0.8%), and more held layers by 0.02 eV (0.9%), where the percentages are of those energies' mean size.", "series": ["Thermal ALD on Mo(110) with N2O, in which the metal's precursor changes", "Thermal ALD on Mo(110) from Mo(acac)3, in which the co-reactant changes", "Thermal ALD from Mo(acac)3 and N2O, in which the film or its face changes"], "conditions": "Mo(acac)3 at 10 Pa for 2 s, then N2O at 100 Pa for 10 s, each followed by 5 s in vacuum.", "method": {"slab": "The slab was cut from the crystal at rev-vdW-DF2's lattice (a = 3.149 Å), and is 6.7 Å thick, with its lowest 50% of atoms held.", "dft": "Plane-wave PAW DFT in our DFT code. Each adsorbed fragment and each step was calculated alone on a slab about 11 to 14 Å wide. Learned potentials proposed poses and paths, and rev-vdW-DF2 gave the structures and the adsorbates' harmonic vibrations. r²SCAN+rVV10, optB88-vdW and RPBE are single points on those. optB88-vdW is close kin to rev-vdW-DF2, so their agreement shows little. RPBE has no dispersion, and can leave a molecule unbound on those structures, which acts as a false barrier to its landing, so its kinetics means little for bulky precursors.", "network": "The steps were listed by rule: the loss of each ligand, the scissions of small fragments, chosen transfers of H and of ligands, and the ways to volatile products. A step outside that list may be faster. A metal complex or silane that any of our cycles doses is taken only in the pose in which it lands, even where a step makes it on the face. Some have a form that is lower by 0.2 to about 2 eV, so such a step can be far too slow. A larger ligand breaks down only by the one or two routes that a rough search with the learned potential PET-MAD found easiest, and takes H in one order. That choice matters: for one Ru precursor, adding other cycles' carbon fragments cut the growth 7 to 600 times, and the precursor's own deposition thousands of times.", "rates": "Harmonic transition-state theory, on the adsorbates' own modes less a saddle's lowest, with those under 50 cm⁻¹ raised to that, and ideal gases with their full entropy. There's no tunnelling, and equivalent paths count once. Diffusion and a molecule's landing in its adsorbed state are assumed to have no barrier. An atom joins or leaves a solid, with no barrier, as a bare adatom. On a flat face a lone one usually lies well above the solid, so the last ligand may leave more easily at a real step or island. A metal atom can also do so with one of the face's O, as at a kink, and in a further run with one halogen. Either can give etching, which may or may not be real. Where DFT's layers of a compound film's own elements, or of Al or Zn, gather into islands, atoms also pass straight between those and the solids, which can speed etching as well as growth, though a step's values are a lone adatom's. Other atoms first have to leave theirs.", "simulation": "Our own mean-field rate equations, with 15 sites a nm² and nothing fitted to measurements, ran from the clean face for up to 100 cycles. Residues can go on building up for thousands, so even a growth that isn't marked as still changing may later fall, or stop. By-products never return, one with a metal, Si or B but no C or H leaves no faster than its vapour pressure in that functional allows (where it isn't also a reactant, and the calculated solids and 100 Pa of O2 can make it up; RPBE's is often many powers of ten above the others', and can give false etching), and the face keeps its structure. In a cycle, residues stay on top and block the face, and a solid that their chemical potentials favour is only noted. The precursor was also run by itself, on the steps that all its cycles on this face share, and once more with its metal's carbides, nitrides, oxides and phosphides free to grow and one atomic layer of the film within reach. Any carbon of its own can also become graphite, with no barrier, in a third such run, and in no other. In those three its own O, and its N except on a nitride, are crowded as its other fragments are. No other solid has a surface of its own, so the model can miss the growth of an oxide that ends a real window. The cycles ended sooner only where they repeated exactly, or were very slow to integrate. Any others are marked as still changing if their deposit varied by over 5% plus 0.005 atoms a nm² in the last 30, unless they swing. A swing's mean can depend on the time steps. Bare foreign adatoms that are under 1e-20 a site name no solid, unless the face also holds islands of them, or bare carbon chains.", "crowding": "A fragment's binding weakens as in DFT's layers of it, or of one with the same two or more atoms other than H, and steeply beyond the densest, which a small cell can make too sharp for a large ligand. Any other, and NH3, is raised by the layer's spreading pressure times its van der Waals footprint, and if it's volatile by at most its binding. Any attraction in DFT's layers is left out, unless single atoms gather into islands. A gas with a calculated vapour pressure counts as volatile above 1e-4 Pa, a sharp switch that can itself start or stop the growth. Only this cycle's own layers lend their curves, so another cycle on this face may crowd the same fragment differently. A molecule that may lie on top of the layer takes almost no room, so one that evaporates slowly can pile up past a layer. A metal complex's saddle is raised as its reactants are, and any other by the mean of its two sides. There are no hydrogen bonds between unlike species, so NH3 and H2O are hindered too much. In 5678 of our rev-vdW-DF2 calculations of a fragment or a saddle in a layer of another, made after this rule was chosen, the mean rise was 0.52 eV, and 0.80 eV by this rule, whose mean error was 0.50 eV (77% of the rises' mean size). 40% of those layers were of O, CO, Cl or F, and 75% on pure metals. A full layer can jam, since a step's products need their whole size in it, which can give a false lack of growth. Growth can be very sensitive to those sizes: making one residue 7% smaller cut one cycle's a hundredfold, and giving fragments that differ only in H their own sizes, in place of one, moved some onsets by over 200 K, in several functionals alike. The model also assumes that H crowds only H, that bare metal atoms crowd only each other, that a co-reactant's own O, N, halogen, Si, B, Al or Zn species crowd only each other (but for O beside a halide or oxide precursor), and that all the rest crowd each other. In DFT's layers those groups do crowd each other. The assumption stands in for a real layer's defects and for reactions on top of it, so the groups' amounts can add up to more than a real face holds. One further run has a single group. Where a layer was calculated in two cells, and its lone fragment binds more strongly in the wider one than in the narrower, that gain is left out, as is any smaller repulsion."}, "checks_against_measurements": ["This model missed our pass mark against published processes (70% of each outcome right, and temperatures within 50 K, better than guessing their median and 75% in order). So did an earlier version, whose cases guided its changes. It ran at its own doses, on flat faces, and is fitted to no case, but wasn't built blind to any. Growth counted, self-limited or not, at any temperature that the paper tried, unless one foreign solid stayed favoured. The figures are rev-vdW-DF2's. Its new cases are too few for a pass. Of 6 processes that grew the metal, it grew it in 3, but all of those are just old cases with one more dose. In 6 that grew an oxide or a nitride, it grew no metal, but nothing else either. For 7 precursors, its temperatures of decomposition were a mean 219 K from the published ones (42% of the absolute temperature; +162 K with its sign), or 120 K (23%; +40 K) if their carbon can become graphite, against 85 K for guessing their median. Many of the published ones are only upper bounds, and one is disputed. On the old cases, which are no test of the changes, it grew the metal in 19 of the 24 that did (RPBE in 4, and rev-vdW-DF2 in 2 if every adsorbate crowds every other), and wrongly in 3 of the 11 that didn't. It was off by 78 K (16%; +58 K) in 18 lowest reported temperatures of growth, against 47 K for guessing, and by 267 K (50%; +255 K) in 8 of decomposition, or 126 K (24%; +37 K) with graphite, against 86 K. Temperatures outside 50 to 650 °C count as those ends, and without graphite 9 of the 15 precursors didn't decompose below 650 °C. Most of the processes that grew the metal burn the ligands of Ru, Rh or Ir, and none confirms the model's growth from a chloride, or of a silicide or an aluminide.", "Against the tabulated enthalpies of 26 whole reactions of 12 precursors (halides, carbonyls and RuO₄), for each molecule of precursor, the mean absolute error was 1.57 eV (47% of the mean size) in rev-vdW-DF2, 1.59 (47%) in r²SCAN+rVV10, 1.94 (57%) in optB88-vdW and 1.76 (52%) in RPBE. Every one was too far uphill in every method, so the methods' spread doesn't show this error. VASP repeated three of them in all but RPBE, and was a further 0.05 to 0.36 eV uphill (2% to 13% of the error). In rev-vdW-DF2, 93 differences between them of over 0.3 eV (5.1 on average) were 15% off, and 95% had the right sign. So rev-vdW-DF2 missed our pass mark (0.5 eV and 15%). For 3 that burn two precursors' ligands, the mean absolute error was 5.53 eV (8.9% of the mean size) in rev-vdW-DF2, 4.46 (7.1%) in r²SCAN+rVV10, 5.67 (9.1%) in optB88-vdW and 4.88 (7.8%) in RPBE. So rev-vdW-DF2 missed our pass mark (the same).", "Against 15 barriers of small molecules on Ru, Rh, Ir and NiAl, derived from measurements (three are those of functionals that match molecular beams, one of them RPBE), the mean absolute error was 0.41 eV (46% of the mean size) in rev-vdW-DF2, 0.50 (55%) in r²SCAN+rVV10, 0.35 (39%) in optB88-vdW and 0.16 (18%) in RPBE. On average rev-vdW-DF2 put the 7 from the gas 0.56 eV (77%) too low, the 5 splittings on the surface 0.29 eV (31%) too low and the 3 recombinations 0.28 eV (22%) too high. In rev-vdW-DF2, 29 differences between them of over 0.2 eV (0.87 on average) were 58% off, and 86% had the right sign. So rev-vdW-DF2 missed our pass mark (0.2 eV and 25%, with differences under 50% off and 85% right in sign). RPBE met it. Trends between faces are barely tested. No measured case had a halogen, a precursor or a large ligand, or was on Mo or a silicide.", "Against 9 binding energies of H, O and small molecules on Ru, Rh and Ir, derived from measurements, the mean absolute error was 0.33 eV (29% of the mean size) in rev-vdW-DF2, 0.49 (43%) in r²SCAN+rVV10, 0.33 (29%) in optB88-vdW and 0.29 (25%) in RPBE. In rev-vdW-DF2, all of them were too strong. RPBE's error is mostly that of NH₃ and two alkanes, which it binds too weakly or not at all. In rev-vdW-DF2, 7 differences between them of over 0.2 eV (0.61 on average) were 25% off, and 100% had the right sign. So rev-vdW-DF2 missed our pass mark (0.2 eV and 25%, with differences under 50% off and 85% right in sign). Trends between faces are barely tested. No measured case had a halogen, a precursor or a large ligand, or was on Mo or a compound."], "this_network": {"fragments": 101, "steps": {"with a saddle": 171, "with no saddle on their lowest proposed path": 2, "with an estimated top": 9, "dropped, since a fragment of theirs falls apart by itself": 1}, "layers": 17}, "how_steps_are_given": "All are for the bare face, and count from reactants that lie apart, so crowding changes them. A rate is the constant times each reactant's coverage, and a landing's is for one site at its dose's pressure. The bonds and the prefactor are rev-vdW-DF2's, and the prefactor goes with the electronic barrier at 300 °C. The lists of fastest steps rank only scissions, chosen transfers and desorption, and not additions or most other reverse steps, which may be faster.", "cycle": {"simulation": "rev-vdW-DF2's at 400 °C", "outcome": "self-limited growth, with solid MoO2 favoured", "its last cycle's balance for each Mo atom, to two figures, without traces but with side reactions, which an endless supply of gas can make huge": "Mo(acac)3(g) + 1.1e+07 N2O(g) → Mo(s) + 9.4 CO2(g) + 5.6 CO(g) + 10 H2(g) + 1.1e+07 N2(g) + 5.6e+06 O2(g)", "route": "One closed route along that cycle's net flows, for one unit of Mo. Others run beside it, so its net reaction needn't be the balance.", "net": {"reaction": "Mo(acac)3(g) + 18 N2O(g) → Mo(s) + 9 CO2(g) + 6 CO(g) + 21/2 H2(g) + 18 N2(g)", "electronic energy, and free energy at 200, 300 and 400 °C with each gas at 1 bar, in eV": {"rev-vdW-DF2": [-29.83, -49.51, -52.94, -56.42], "r²SCAN+rVV10": [-29.95, -49.64, -53.07, -56.55], "optB88-vdW": [-31.66, -51.35, -54.78, -58.25], "RPBE": [-33.43, -53.12, -56.55, -60.03]}, "agreement": "The functionals agree on the sign at 300 °C, where they differ by up to 3.61 eV, or 7% of its mean size.", "by_other_methods": {"about": "Enthalpy at 298 K, partly from measurement. The gases and the solid's free atoms are in each method, in Gaussians, with rev-vdW-DF2's vibrations. The atoms condense by their elements' measured enthalpies of sublimation (CRC Handbook, 2000), and a compound forms from its elements in rev-vdW-DF2. It has no spin–orbit coupling, whose lowering of a heavy atom would put deposition further downhill. No rate or simulation uses it. Against the tabulated enthalpies of 12 reductions of gaseous halides and oxides by H₂, the mean absolute error was 0.46 eV (20% of the mean size) in ωB97M-V, 0.55 (23%) in ωB97M(2) and 0.35 (15%) in CCSD(T). So ωB97M-V missed our pass mark (0.5 eV and 15%). On the 26 reactions by which the slabs' methods were checked, the mean absolute error was 0.72 eV (21% of the mean size) in ωB97M-V, 0.85 (25%) in ωB97M(2) and 0.32 (9.4%) in CCSD(T). On the 3 that burn ligands, the mean absolute error was 1.68 eV (2.7% of the mean size) in ωB97M-V, 1.68 (2.7%) in ωB97M(2) and 0.32 (2.1%) in CCSD(T) (on the 1 that gave a value). No scored case had Rh or Ir.", "enthalpy_at_25_°C_eV": {"ωB97M-V": -46.6, "ωB97M(2)": -46.26}}}, "doses": [{"dose": "Mo(acac)3", "sum": "Mo(acac)3(g) → Mo(s) + 6 CO(g) + 21/2 H2(g) + 9/2 C2*", "steps": [{"step": "Mo(acac)3(g) → Mo(acac)3*", "rev-vdW-DF2": [-6.83, 0.0, 3.6, 3.6, 3.5], "r²SCAN+rVV10": [-7.29, 0.0, 3.6, 3.6, 3.5], "optB88-vdW": [-6.5, 0.0, 3.6, 3.6, 3.5], "RPBE": [-1.99, 0.0, 3.6, 3.6, 3.5]}, {"step": "Mo(acac)3* → Mo(CH3C(O)CC(CH3)O)(acac)2* + H*", "rev-vdW-DF2": [-0.32, 0.64, 7.8, 8.9, 9.7], "r²SCAN+rVV10": [-0.18, 0.88, 5.3, 6.8, 7.9], "optB88-vdW": [-0.25, 0.65, 7.8, 8.9, 9.6], "RPBE": [0.04, 0.63, 8.0, 9.0, 9.7], "bonds_at_the_saddle": "C–H 1.50 Å", "log10_prefactor": 14.5}, {"step": "Mo(CH3C(O)CC(CH3)O)(acac)2* → Mo(acac)2* + CH3C(O)CC(CH3)O*", "rev-vdW-DF2": [-1.32, 6.5, 7.7, 8.6], "r²SCAN+rVV10": [-1.39, 0.68, 6.3, 7.6, 8.4], "optB88-vdW": [-1.18, 6.6, 7.8, 8.6], "RPBE": [-1.12, 0.83, 4.7, 6.2, 7.3], "bonds_at_the_saddle": "Mo–O 2.87 Å", "log10_prefactor": 13.5}, {"step": "Mo(acac)2* → Mo(CH3C(O)CC(CH3)O)(acac)* + H*", "rev-vdW-DF2": [-0.6, 1.2, 1.7, 3.7, 5.2], "r²SCAN+rVV10": [-0.6, 1.31, 0.5, 2.8, 4.4], "optB88-vdW": [-0.62, 1.22, 1.4, 3.5, 5.0], "RPBE": [-0.77, 1.02, 3.5, 5.3, 6.5], "bonds_at_the_saddle": "C–H 1.55 Å", "log10_prefactor": 14.3}, {"step": "Mo(CH3C(O)CC(CH3)O)(acac)* → Mo(acac)* + CH3C(O)CC(CH3)O*", "note": "Its top is the highest of several saddles.", "rev-vdW-DF2": [0.39, 1.7, -4.2, -1.1, 1.1], "r²SCAN+rVV10": [0.46, 1.79, -5.2, -1.9, 0.4], "optB88-vdW": [0.27, 1.67, -3.9, -0.9, 1.3], "RPBE": [-0.14, 1.63, -3.4, -0.5, 1.6], "bonds_at_the_saddle": "Mo–O 2.73 Å", "log10_prefactor": 13.8}, {"step": "Mo(acac)* → Mo(CH3C(O)CC(CH3)O)* + H*", "rev-vdW-DF2": [-0.36, 0.57, 8.2, 9.1, 9.8], "r²SCAN+rVV10": [-0.4, 0.6, 8.0, 8.9, 9.6], "optB88-vdW": [-0.37, 0.59, 8.0, 8.9, 9.6], "RPBE": [-0.41, 0.54, 8.5, 9.4, 10.0], "bonds_at_the_saddle": "C–H 1.59 Å", "log10_prefactor": 14.2}, {"step": "Mo(CH3C(O)CC(CH3)O)* → Mo* + CH3C(O)CC(CH3)O*", "rev-vdW-DF2": [-0.32, 0.53, 7.0, 8.0, 8.6], "r²SCAN+rVV10": [-0.32, 0.54, 6.9, 7.9, 8.6], "optB88-vdW": [-0.3, 0.52, 7.1, 8.1, 8.7], "RPBE": [-0.23, 0.62, 6.1, 7.2, 8.0], "bonds_at_the_saddle": "Mo–O 2.61 Å", "log10_prefactor": 12.6}, {"step": "CH3C(O)CC(CH3)O* → CH3C(O)CC(CH2)O* + H*", "times": "3", "rev-vdW-DF2": [-0.19, 0.65, 6.6, 7.6, 8.3], "r²SCAN+rVV10": [-0.31, 0.61, 7.1, 8.0, 8.6], "optB88-vdW": [-0.15, 0.73, 5.9, 7.0, 7.8], "RPBE": [0.01, 0.84, 4.6, 6.0, 6.9], "bonds_at_the_saddle": "C–H 1.45 Å", "log10_prefactor": 13.4}, {"step": "CH3C(O)CC(CH2)O* → CH3C(O)CC(CH)O* + H*", "times": "3", "rev-vdW-DF2": [-0.21, 0.84, 5.2, 6.5, 7.4], "r²SCAN+rVV10": [-0.36, 0.84, 5.3, 6.5, 7.4], "optB88-vdW": [-0.07, 0.99, 3.6, 5.2, 6.3], "RPBE": [0.0, 0.99, 3.6, 5.2, 6.3], "bonds_at_the_saddle": "C–H 1.62 Å", "log10_prefactor": 13.9}, {"step": "CH3C(O)CC(CH)O* → CH2C(O)CC(CH)O* + H*", "times": "3", "rev-vdW-DF2": [0.01, 0.87, 5.1, 6.4, 7.4], "r²SCAN+rVV10": [-0.07, 0.91, 4.7, 6.1, 7.1], "optB88-vdW": [0.07, 0.96, 4.2, 5.7, 6.7], "RPBE": [0.18, 1.0, 3.7, 5.3, 6.4], "bonds_at_the_saddle": "C–H 1.51 Å", "log10_prefactor": 14.1}, {"step": "CH2C(O)CC(CH)O* → CH2C(O)CC(C)O* + H*", "times": "3", "rev-vdW-DF2": [-0.36, 5.1, 6.4, 7.3], "r²SCAN+rVV10": [-0.43, 0.86, 4.4, 5.8, 6.9], "optB88-vdW": [-0.36, 0.82, 4.8, 6.2, 7.1], "RPBE": [-0.34, 0.81, 4.9, 6.3, 7.2], "bonds_at_the_saddle": "C–H 1.52 Å", "log10_prefactor": 13.4}, {"step": "CH2C(O)CC(C)O* → CH2C(C)O* + CCO*", "times": "3", "rev-vdW-DF2": [-0.4, 0.64, 7.0, 8.2, 9.1], "r²SCAN+rVV10": [-0.35, 0.83, 5.0, 6.5, 7.6], "optB88-vdW": [-0.44, 0.59, 7.6, 8.7, 9.5], "RPBE": [-0.71, 0.3, 10.7, 11.2, 11.7], "bonds_at_the_saddle": "C–C 1.93 Å", "log10_prefactor": 13.8}, {"step": "CH2C(C)O* → CHC(C)O* + H*", "times": "3", "rev-vdW-DF2": [0.09, 1.0, 4.0, 5.5, 6.7], "r²SCAN+rVV10": [0.02, 1.05, 3.5, 5.2, 6.3], "optB88-vdW": [0.2, 1.1, 2.9, 4.6, 5.9], "RPBE": [0.22, 1.14, 2.5, 4.4, 5.6], "bonds_at_the_saddle": "C–H 1.67 Å", "log10_prefactor": 14.4}, {"step": "CHC(C)O* → CCO* + CH*", "times": "3", "rev-vdW-DF2": [-0.78, 0.52, 7.9, 8.9, 9.5], "r²SCAN+rVV10": [-0.86, 0.51, 8.0, 8.9, 9.6], "optB88-vdW": [-0.8, 0.52, 7.9, 8.8, 9.5], "RPBE": [-0.98, 0.49, 8.2, 9.1, 9.7], "bonds_at_the_saddle": "C–C 1.98 Å", "log10_prefactor": 13.4}, {"step": "CCO* → CO* + C*", "times": "6", "rev-vdW-DF2": [-0.3, 0.84, 4.9, 6.4, 7.5], "r²SCAN+rVV10": [-0.37, 0.89, 4.4, 6.1, 7.2], "optB88-vdW": [-0.3, 5.4, 6.9, 7.9], "RPBE": [-0.23, 0.64, 7.0, 8.2, 9.1], "bonds_at_the_saddle": "C–C 1.78 Å", "log10_prefactor": 13.9}, {"step": "CO* → CO(g)", "times": "6", "rev-vdW-DF2": [1.97, 1.97, -4.7, -1.1, 1.4], "r²SCAN+rVV10": [2.17, 2.17, -6.7, -2.8, -0.1], "optB88-vdW": [1.91, 1.91, -4.0, -0.5, 1.8], "RPBE": [1.45, 1.45, 0.9, 3.5, 5.3], "log10_prefactor": 16.2}, {"step": "CH* → C* + H*", "times": "3", "rev-vdW-DF2": [-0.01, 1.11, 2.3, 4.2, 5.5], "r²SCAN+rVV10": [-0.03, 1.18, 1.5, 3.5, 4.9], "optB88-vdW": [0.04, 1.17, 1.6, 3.6, 5.0], "RPBE": [0.16, 1.24, 0.9, 3.0, 4.5], "bonds_at_the_saddle": "C–H 1.53 Å", "log10_prefactor": 13.9}, {"step": "2 C* → C2*", "times": "9/2", "rev-vdW-DF2": [-0.13, 1.65, -4.3, -1.3, 0.9], "r²SCAN+rVV10": [-0.1, 1.72, -5.0, -1.9, 0.4], "optB88-vdW": [-0.21, 1.57, -3.5, -0.6, 1.4], "RPBE": [-0.35, 1.39, -1.5, 1.1, 2.8], "bonds_at_the_saddle": "C–C 2.06 Å", "log10_prefactor": 13.2}, {"step": "2 H* → H2*, with no saddle by assumption", "times": "21/2", "note": "Many starts of H2* fell apart as they relaxed on the learned potential PET-MAD, so the simulation lets it split and rejoin with no saddle, beside any path that has one. DFT didn't test that.", "reaction_energy_eV": {"rev-vdW-DF2": 1.01, "r²SCAN+rVV10": 1.13, "optB88-vdW": 0.99, "RPBE": 0.95}}, {"step": "H2* → H2(g)", "times": "21/2", "rev-vdW-DF2": [0.4, 0.4, 10.5, 11.1, 11.6], "r²SCAN+rVV10": [0.49, 0.49, 9.5, 10.3, 10.9], "optB88-vdW": [0.35, 0.35, 11.0, 11.6, 11.9], "RPBE": [0.21, 0.21, 12.6, 12.8, 13.0], "log10_prefactor": 14.7}, {"step": "Mo* → Mo(s)", "reaction_energy_eV": {"rev-vdW-DF2": -1.12, "r²SCAN+rVV10": -1.18, "optB88-vdW": -1.03, "RPBE": -0.99}}]}, {"dose": "N2O", "sum": "18 N2O(g) + 9/2 C2* → 9 CO2(g) + 18 N2(g)", "steps": [{"step": "N2O(g) → N2* + O*", "times": "18", "note": "No minimum was found for N2O*, whose pieces stand for it.", "rev-vdW-DF2": [-6.13, 0.0, 5.1, 5.0, 5.0], "r²SCAN+rVV10": [-6.61, 0.0, 5.1, 5.0, 5.0], "optB88-vdW": [-6.16, 0.0, 5.1, 5.0, 5.0], "RPBE": [-4.94, 0.0, 5.1, 5.0, 5.0]}, {"step": "C2* + O* → CCO*", "times": "9/2", "rev-vdW-DF2": [2.17, 2.7, -15.2, -10.2, -6.7], "r²SCAN+rVV10": [2.36, 2.87, -17.0, -11.7, -8.0], "optB88-vdW": [2.22, 2.74, -15.7, -10.6, -7.0], "RPBE": [1.98, 2.7, -15.2, -10.2, -6.7], "bonds_at_the_saddle": "C–O 1.58 Å", "log10_prefactor": 13.5}, {"step": "CCO* → CO* + C*", "times": "9/2", "values": "as above"}, {"step": "N2* → N2(g)", "times": "18", "rev-vdW-DF2": [1.61, 1.61, -0.6, 2.4, 4.4], "r²SCAN+rVV10": [1.8, 1.8, -2.6, 0.7, 3.0], "optB88-vdW": [1.5, 1.5, 0.6, 3.3, 5.2], "RPBE": [0.78, 0.78, 8.3, 9.7, 10.6], "log10_prefactor": 16.5}, {"step": "C* + O* → CO*", "times": "9/2", "rev-vdW-DF2": [1.73, 2.56, -13.8, -9.0, -5.7], "r²SCAN+rVV10": [1.88, 2.79, -16.1, -11.0, -7.4], "optB88-vdW": [1.71, 2.54, -13.5, -8.8, -5.5], "RPBE": [1.4, 2.42, -12.3, -7.8, -4.7], "bonds_at_the_saddle": "C–O 1.88 Å", "log10_prefactor": 13.5}, {"step": "CO* + O* → CO2*", "times": "9", "rev-vdW-DF2": [1.47, 1.74, -5.9, -2.7, -0.4], "r²SCAN+rVV10": [1.56, 1.86, -7.2, -3.8, -1.3], "optB88-vdW": [1.51, 1.76, -6.1, -2.8, -0.5], "RPBE": [1.58, 1.77, -6.2, -2.9, -0.6], "bonds_at_the_saddle": "C–O 1.66 Å", "log10_prefactor": 12.6}, {"step": "CO2* → CO2(g)", "times": "9", "rev-vdW-DF2": [1.55, 1.55, 0.1, 3.0, 5.0], "r²SCAN+rVV10": [1.77, 1.77, -2.2, 1.0, 3.3], "optB88-vdW": [1.54, 1.54, 0.2, 3.1, 5.1], "RPBE": [0.58, 0.58, 10.5, 11.6, 12.3], "log10_prefactor": 16.7}]}]}, "competing_reactions": {"fastest_steps_of_each_reactant_and_ligand": {"Mo(acac)3*": [{"step": "Mo(acac)3* → Mo(CH3C(O)CC(CH3)O)(acac)2* + H*", "values": "as above"}, {"step": "Mo(acac)3* → Mo(acac)2* + acac*", "rev-vdW-DF2": [-1.11, 1.02, 2.2, 4.1, 5.5], "r²SCAN+rVV10": [-1.04, 1.27, -0.5, 1.9, 3.6], "optB88-vdW": [-0.97, 0.94, 3.1, 4.8, 6.1], "RPBE": [-0.5, 1.58, -3.8, -0.8, 1.3], "bonds_at_the_saddle": "Mo–C 3.53 Å", "log10_prefactor": 13.1}, {"step": "Mo(acac)3* + O* → Mo(CH3C(O)CC(CH3)O)(acac)2* + OH*", "rev-vdW-DF2": [0.8, 1.73, -4.7, -1.7, 0.4], "r²SCAN+rVV10": [0.98, 1.79, -5.5, -2.3, -0.1], "optB88-vdW": [0.86, 1.77, -5.2, -2.1, 0.1], "RPBE": [1.15, 1.8, -5.5, -2.4, -0.1], "bonds_at_the_saddle": "C–H 1.63 Å, H–O 1.10 Å", "log10_prefactor": 13.5}, {"step": "Mo(acac)3* → Mo(acac)3(g)", "rev-vdW-DF2": [6.83, 6.83, -50.3, -37.2, -28.1], "r²SCAN+rVV10": [7.29, 7.29, -55.1, -41.2, -31.5], "optB88-vdW": [6.5, 6.5, -46.8, -34.3, -25.7], "RPBE": [1.99, 1.99, 1.3, 5.4, 8.1], "log10_prefactor": 22.8}], "acac*": [{"step": "acac* → CH3CCHC(CH3)O* + O*", "rev-vdW-DF2": [-1.75, 0.35, 10.2, 10.7, 11.1], "r²SCAN+rVV10": [-1.87, 0.32, 10.5, 11.0, 11.3], "optB88-vdW": [-1.69, 0.42, 9.4, 10.1, 10.6], "RPBE": [-1.67, 0.46, 9.0, 9.7, 10.2], "bonds_at_the_saddle": "C–O 1.85 Å", "log10_prefactor": 13.8}, {"step": "acac* → CH3C(O)CC(CH3)O* + H*", "rev-vdW-DF2": [-0.52, 0.48, 9.3, 10.0, 10.5], "r²SCAN+rVV10": [-0.54, 0.42, 10.0, 10.6, 11.0], "optB88-vdW": [-0.47, 0.6, 8.1, 9.0, 9.6], "RPBE": [-0.58, 0.58, 8.3, 9.2, 9.8], "bonds_at_the_saddle": "C–H 1.56 Å", "log10_prefactor": 14.3}, {"step": "acac* → CH3C(CH)O* + CH3CO*", "rev-vdW-DF2": [-0.4, 0.47, 8.3, 9.2, 9.8], "r²SCAN+rVV10": [-0.48, 0.45, 8.5, 9.3, 9.8], "optB88-vdW": [-0.31, 0.49, 8.1, 9.0, 9.6], "RPBE": [-0.47, 0.41, 8.9, 9.7, 10.2], "bonds_at_the_saddle": "C–C 1.96 Å", "log10_prefactor": 13.3}]}, "the_precursor_alone": {"gases_given_off_less_taken_up_per_nm2": {"H2(g)": 7.1, "Mo(acac)3(g)": -0.76, "CH3CCC(CH3)O(g)": 0.29, "CO(g)": 0.007}, "left_on_each_nm2": {"C2*": 4.6, "O*": 4.3, "C*": 0.71}, "doubt": "On a real face they may stay, or react in another way.", "one_of_its_routes": "Mo(acac)3(g) → Mo(s) + 21/2 H2(g) + 15/2 C2* + 6 O*", "steps": [{"step": "Mo(acac)3(g) → Mo(acac)3*", "values": "as above"}, {"step": "Mo(acac)3* → Mo(CH3C(O)CC(CH3)O)(acac)2* + H*", "values": "as above"}, {"step": "Mo(CH3C(O)CC(CH3)O)(acac)2* → Mo(acac)2* + CH3C(O)CC(CH3)O*", "values": "as above"}, {"step": "Mo(acac)2* → Mo(CH3C(O)CC(CH3)O)(acac)* + H*", "values": "as above"}, {"step": "Mo(CH3C(O)CC(CH3)O)(acac)* → Mo(acac)* + CH3C(O)CC(CH3)O*", "values": "as above"}, {"step": "Mo(acac)* → Mo(CH3C(O)CC(CH3)O)* + H*", "values": "as above"}, {"step": "Mo(CH3C(O)CC(CH3)O)* → Mo* + CH3C(O)CC(CH3)O*", "values": "as above"}, {"step": "CH3C(O)CC(CH3)O* → CH3CCC(CH3)O* + O*", "times": "3", "rev-vdW-DF2": [-1.7, 0.3, 9.8, 10.3, 10.7], "r²SCAN+rVV10": [-1.89, 0.22, 10.7, 11.1, 11.3], "optB88-vdW": [-1.67, 0.32, 9.7, 10.2, 10.6], "RPBE": [-1.64, 0.47, 8.0, 8.9, 9.4], "bonds_at_the_saddle": "C–O 1.88 Å", "log10_prefactor": 13.0}, {"step": "CH3CCC(CH3)O* → CH3CCCCH3* + O*", "times": "3", "rev-vdW-DF2": [-1.42, 0.23, 10.9, 11.2, 11.5], "r²SCAN+rVV10": [-1.5, 0.27, 10.5, 11.0, 11.3], "optB88-vdW": [-1.4, 0.22, 11.0, 11.3, 11.6], "RPBE": [-1.36, 0.24, 10.8, 11.2, 11.5], "bonds_at_the_saddle": "C–O 1.80 Å", "log10_prefactor": 13.3}, {"step": "CH3CCCCH3* → CH3CCCCH2* + H*", "times": "3", "rev-vdW-DF2": [-0.1, 0.6, 7.8, 8.7, 9.3], "r²SCAN+rVV10": [-0.15, 0.62, 7.5, 8.5, 9.1], "optB88-vdW": [-0.08, 0.67, 7.0, 8.0, 8.8], "RPBE": [-0.01, 0.68, 6.9, 8.0, 8.7], "bonds_at_the_saddle": "C–H 1.60 Å", "log10_prefactor": 13.9}, {"step": "CH3CCCCH2* → CH3CCCCH* + H*", "times": "3", "rev-vdW-DF2": [-0.72, 0.41, 9.8, 10.4, 10.7], "r²SCAN+rVV10": [-0.86, 0.34, 10.6, 11.0, 11.2], "optB88-vdW": [-0.63, 0.53, 8.5, 9.3, 9.8], "RPBE": [-0.56, 0.56, 8.2, 9.0, 9.6], "bonds_at_the_saddle": "C–H 1.46 Å", "log10_prefactor": 13.9}, {"step": "CH3CCCCH* → CH2CCCCH* + H*", "times": "3", "rev-vdW-DF2": [0.05, 0.62, 7.6, 8.5, 9.2], "r²SCAN+rVV10": [0.02, 0.64, 7.3, 8.3, 9.0], "optB88-vdW": [0.07, 0.69, 6.9, 7.9, 8.7], "RPBE": [0.15, 0.73, 6.5, 7.6, 8.4], "bonds_at_the_saddle": "C–H 1.58 Å", "log10_prefactor": 14.0}, {"step": "CH2CCCCH* → CHCCCCH* + H*", "times": "3", "rev-vdW-DF2": [-0.5, 0.52, 8.6, 9.3, 9.8], "r²SCAN+rVV10": [-0.64, 0.45, 9.3, 9.9, 10.3], "optB88-vdW": [-0.39, 0.67, 7.0, 8.0, 8.7], "RPBE": [-0.34, 0.69, 6.8, 7.8, 8.5], "bonds_at_the_saddle": "C–H 1.46 Å", "log10_prefactor": 13.8}, {"step": "CHCCCCH* → CHCCC* + CH*", "times": "3", "rev-vdW-DF2": [-0.7, 0.53, 8.0, 9.0, 9.6], "r²SCAN+rVV10": [-0.81, 0.53, 8.1, 9.0, 9.7], "optB88-vdW": [-0.76, 0.51, 8.2, 9.1, 9.7], "RPBE": [-0.75, 0.52, 8.1, 9.0, 9.7], "bonds_at_the_saddle": "C–C 1.97 Å", "log10_prefactor": 13.6}, {"step": "CHCCC* → CHC* + C2*", "times": "3", "rev-vdW-DF2": [-0.93, 0.56, 7.3, 8.3, 9.0], "r²SCAN+rVV10": [-1.02, 0.61, 6.8, 7.9, 8.7], "optB88-vdW": [-0.99, 0.56, 7.4, 8.4, 9.1], "RPBE": [-0.98, 0.57, 7.2, 8.2, 9.0], "bonds_at_the_saddle": "C–C 1.91 Å", "log10_prefactor": 13.3}, {"step": "CHC* → C2* + H*", "times": "3", "rev-vdW-DF2": [-0.15, 1.0, 3.8, 5.5, 6.6], "r²SCAN+rVV10": [-0.21, 1.02, 3.6, 5.3, 6.5], "optB88-vdW": [-0.14, 1.05, 3.3, 5.1, 6.3], "RPBE": [-0.1, 1.05, 3.3, 5.0, 6.3], "bonds_at_the_saddle": "C–H 1.39 Å", "log10_prefactor": 14.3}, {"step": "CH* → C* + H*", "times": "3", "values": "as above"}, {"step": "2 C* → C2*", "times": "3/2", "values": "as above"}, {"step": "2 H* → H2*, with no saddle by assumption", "times": "21/2", "values": "as above"}, {"step": "H2* → H2(g)", "times": "21/2", "values": "as above"}, {"step": "Mo* → Mo(s)", "values": "as above"}]}, "by_thermodynamics": {"about": "Each reactant's most favourable overall reaction by itself or with the film, whatever its rate, among the calculated solids and this network's gases, by rev-vdW-DF2's free energy at 300 °C.", "Mo(acac)3": {"reaction": "32 Mo(s) + Mo(acac)3(g) → 15 Mo2C(s) + 3 MoO2(s) + 21/2 H2(g)", "electronic energy, and free energy at 200, 300 and 400 °C with each gas at 1 bar, in eV": {"rev-vdW-DF2": [-12.75, -20.01, -20.94, -21.92], "r²SCAN+rVV10": [-10.94, -18.2, -19.13, -20.11], "optB88-vdW": [-12.51, -19.76, -20.69, -21.67], "RPBE": [-6.41, -13.66, -14.59, -15.57]}, "agreement": "The functionals agree on the sign at 300 °C, where they differ by up to 6.35 eV, or 34% of its mean size."}, "N2O": {"reaction": "9/2 Mo(s) + N2O(g) → 2 Mo2N(s) + 1/2 MoO2(s)", "electronic energy, and free energy at 200, 300 and 400 °C with each gas at 1 bar, in eV": {"rev-vdW-DF2": [-5.69, -4.91, -4.74, -4.58], "r²SCAN+rVV10": [-5.88, -5.11, -4.93, -4.77], "optB88-vdW": [-5.9, -5.13, -4.95, -4.79], "RPBE": [-3.87, -3.09, -2.92, -2.76]}, "agreement": "The functionals agree on the sign at 300 °C, where they differ by up to 2.03 eV, or 46% of its mean size."}}, "decomposition_in_the_gas": {"method": "Single points in Gaussian bases in our DFT code, on PBE0-D3(BJ) structures, for the single steps that a search with the learned potential OrbMol-v2 found likeliest. Saddles have transition-state theory's rates, and bonds that break without one a ceiling, from rejoining at every collision. The rates are for 10 Pa of the vapour in 100 Pa of N2, and are forward ones alone, so less is lost where the products rejoin. Surfaces, chains and routes of several steps aren't counted, and can be far faster. Against 5 measured rates of silanes' and aluminium alkyls' eliminations at high pressure, the rates were off by a mean factor of 18.1 in ωB97M-V, 19.8 in PBE0-D3(BJ) and 86.0 in r²SCAN-D4. As free-energy barriers, in ωB97M-V, 8 differences between them of over 0.2 eV (0.68 on average) were 29% off, and 100% had the right sign. So ωB97M-V missed our pass mark (tenfold, with differences under 50% off and 85% right in sign). No transition metal's rate was checked, nor the slowing at low pressure. These rates aren't in the simulation.", "Mo(acac)3": {"fastest_at_400_°C": "Mo(acac)3 → Mo(acac)2(CH3) + CH3C(O)CHCO", "log10 of a ceiling on the calculated channels' forward rate per second at 200, 300 and 400 °C": {"ωB97M-V": [-15.9, -10.6, -6.9], "PBE0-D3(BJ)": [-15.1, -9.9, -6.3], "r²SCAN-D4": [-12.6, -7.8, -4.5], "ωB97M(2)": [-15.6, -10.4, -6.7]}}, "N2O": {"fastest_at_400_°C": "N2O → N2 + O", "doubts": ["Some of these results are doubtful; see the notes after them."], "log10 of a ceiling on the calculated channels' forward rate per second at 200, 300 and 400 °C": {"ωB97M-V": [-8.2, -5.2, -3.2], "PBE0-D3(BJ)": [-12.3, -8.5, -5.9], "r²SCAN-D4": [-14.2, -10.2, -7.3], "ωB97M(2)": [-8.5, -5.5, -3.4], "CCSD(T)": [-7.4, -4.6, -2.6]}, "notes_on_the_results": {"doubts": ["The fastest channel, N2O → N2 + O, needs a change of spin, so its real rate may be lower by many powers of ten."]}}}}, "simulated_growth": {"about": "Simulated every 25 °C. Growth is the metal's atoms a nm² in the last cycle, and counts from 0.15. It's unlimited, as in chemical vapour deposition, if it's over 30 or if a dose of the precursor by itself still deposits over a quarter as much after 200 to 1,900 s of it, on the shared steps, which lack any traps or routes that this cycle's add. That deposit may then still be changing, by tenfold or more. What one reactant deposits otherwise is named at about that share, and etching is a net loss of the metal. Such rates assume an endless supply of gas. Self-limited growth needn't be saturated, since the cycle may clear the residues that stop a reactant by itself. A window is where growth is self-limited, the metal's share of the deposit is within 9 at.% of the film's, the precursor doesn't go on depositing with its residues, and no foreign solid is named. One is named only if it's favoured at the end of every dose (in unlimited growth, of the precursor's), among the elements and the incomplete set of compounds, nearly all binary, that were calculated. The face also has to hold over one atom a nm² of each of its foreign elements, even if only in whole ligands, so a solid may be favoured within a window too. Of several, the one that gains most for each of its atoms is named, though another may be more stable. All four functionals put every checked deposition from a halide, a carbonyl or RuO4 too far uphill, by about half of its enthalpy's mean size, so a lack of growth, or etching, may be false even where they agree.", "doubt": "As the precursor lands, a ligand already lets go of much of its hold on the metal, so its binding includes that, and its first barriers aren't those of the whole molecule. Whether a search finds such a form is partly chance, and can make similar precursors' binding differ by over 2 eV. The precursor's carbon has no sink in the model's main runs, so any that stays shuts the face, and limits the growth by assumption. A lack of deposition by the precursor alone, or a window's upper end, is therefore no sign that it's stable. In the other limit, if its carbon can also become graphite with no barrier, which may be too easy, the precursor alone first goes on depositing at 625 °C in rev-vdW-DF2. Only bare C atoms and chains become graphite, so any other fragments can jam the face, and delay that by over 100 K. Near or below the simulated amounts of O*, DFT's layers rebuild the face or react, so their saturation is unsure, and a real face may go on reacting.", "rev-vdW-DF2": {"outcomes": {"50 to 350 °C": "no growth of Mo, with solid MoO2 favoured", "375 to 400 °C": "self-limited growth, with solid MoO2 favoured", "425 to 650 °C": "self-limited growth"}, "°C": [100, 150, 200, 250, 300, 350], "Mo in a cycle": [0, 0, 0, 0, 0, 0, 1.4], "Mo from the precursor alone, with no sink for its carbon": [0, 0, 0, 0.0084, 0, 0, 0], "Mo from the precursor alone, if its residues can form solids, and its carbon graphite, with no barrier": [0, 0, 0, 0.017, 0, 0, 0], "earlier_cycles_that_did_grow_where_the_last_doesn't,_if_ten_or_more": {"325 °C": 13, "350 °C": 19}, "C left in broken ligands by its first dose": [4.2, 7.9, 8.8, 10, 10], "at_350_°C_where_the_cycles_give_no_growth": {"left_on_each_nm2": {"O*": 16, "MoO(acac)*": 2.0}}}, "r²SCAN+rVV10": {"outcomes": {"50 to 400 °C": "no growth of Mo, with solid MoO2 favoured", "425 to 450 °C": "self-limited growth, with solid MoO2 favoured", "475 to 650 °C": "self-limited growth"}, "°C": [100, 150, 200, 250, 300, 350], "Mo in a cycle": [0, 0, 0, 0, 0, 0, 0], "Mo from the precursor alone, with no sink for its carbon": [0, 0, 0, 0, 0, 0, 0], "Mo from the precursor alone, if its residues can form solids, and its carbon graphite, with no barrier": [0, 0, 0, 0, 0.026, 0, 0], "earlier_cycles_that_did_grow_where_the_last_doesn't,_if_ten_or_more": {"400 °C": 16}, "C left in broken ligands by its first dose": [0.059, 3.5, 7.6, 8.1, 9.6, 10], "at_400_°C_where_the_cycles_give_no_growth": {"left_on_each_nm2": {"O*": 15, "MoO(acac)*": 2.0, "CN*": 0.074}}}, "optB88-vdW": {"outcomes": {"50 to 350 °C": "no growth of Mo, with solid MoO2 favoured", "375 to 425 °C": "self-limited growth, with solid MoO2 favoured", "450 to 650 °C": "self-limited growth"}, "°C": [100, 150, 200, 250, 300, 350], "Mo in a cycle": [0, 0, 0, 0, 0, 0, 1.2], "Mo from the precursor alone, with no sink for its carbon": [0, 0, 0, 0.0089, 0, 0, 0], "Mo from the precursor alone, if its residues can form solids, and its carbon graphite, with no barrier": [0, 0, 0, 0.023, 0, 0, 0], "C left in broken ligands by its first dose": [4.0, 7.2, 7.9, 9.2, 10, 10], "at_350_°C_where_the_cycles_give_no_growth": {"left_on_each_nm2": {"O*": 16, "MoO(acac)*": 2.0}}}, "RPBE": {"outcomes": {"50 to 300 °C": "no growth of Mo, with solid Mo4O11 favoured", "325 °C": "self-limited growth, with solid MoO2 favoured", "350 °C": "self-limited growth, with solid Mo4O11 favoured", "375 to 650 °C": "self-limited growth"}, "°C": [100, 150, 200, 250, 300, 350], "Mo in a cycle": [0, 0, 0, 0, 0, 0.8], "Mo from the precursor alone, with no sink for its carbon": [0, 0, 0, 0, 0, 0, 0], "Mo from the precursor alone, if its residues can form solids, and its carbon graphite, with no barrier": [0, 0, 0, 0, 0, 0, 0], "earlier_cycles_that_did_grow_where_the_last_doesn't,_if_ten_or_more": {"300 °C": 11}, "C left in broken ligands by its first dose": [5.3, 5.5], "at_300_°C_where_the_cycles_give_no_growth": {"left_on_each_nm2": {"O*": 14, "MoO(acac)*": 2.0}}}, "rev-vdW-DF2, if every adsorbate crowds every other": {"50 to 75 °C": "no growth of Mo, with solid MoO2 favoured", "100 to 225 °C": "no growth of Mo, with solid C favoured", "250 to 650 °C": "no growth of Mo, with solid MoO2 favoured"}}, "one_simulated_cycle": {"about": "Only the largest amounts are given.", "doses": [{"dose": "Mo(acac)3", "gases_given_off_less_taken_up": {"H2(g)": 14, "CO(g)": 7.7, "Mo(acac)3(g)": -1.4, "CO2(g)": 0.87}, "left_after_its_purge": {"O*": 14, "C2*": 5.2, "C*": 1.6}}, {"dose": "N2O", "gases_given_off_less_taken_up": {"N2(g)": 15000000, "N2O(g)": -15000000, "O2(g)": 7600000, "CO2(g)": 12}, "left_after_its_purge": {"O*": 15}}]}, "simulated_window_up_to_400_°C": {"rev-vdW-DF2": "none", "r²SCAN+rVV10": "none", "optB88-vdW": "none", "rev-vdW-DF2, if every adsorbate crowds every other": "none", "self-limited growth, without the window's other conditions": {"rev-vdW-DF2": "375 to 400 °C", "r²SCAN+rVV10": "none", "optB88-vdW": "375 to 400 °C"}}}